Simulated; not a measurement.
{"formula": "TlV2SbO8", "space_group": "Pnma", "property": "effective masses", "method": {"name": "r²SCAN without spin–orbit coupling or phonons, as the bare bands' conductivity masses, averaged over each edge's carriers at 300 K", "program": "The DFT code and BoltzTraP2 26.3.1"}, "notes": ["A carrier's mass is the harmonic mean over directions.", "The distance to the next band is the least at one k-point, among the states within 0.1 eV of the edge.", "Coordinates of k are in the reciprocal axes of the conventional cell.", "The remaining notes are on the crystal's structure and ground state.", "A measured crystal that otherwise matches it is reported with a distortion to a lower symmetry, which the calculated one lacks.", "In our tests on thirteen oxides of pentavalent V, the gap in r²SCAN was from 13% narrower than the measured one to 30% wider, and more often wider."], "caution": "Some of these results are doubtful; see the notes after them.", "structure": {"cell": {"a": 14.81, "b": 5.572, "c": 8.777}, "sites": [["Tl", "4c", 0.1116, 0.25, 0.0685], ["V", "4c", 0.2179, 0.25, 0.483], ["V", "4c", 0.4776, 0.25, 0.7947], ["Sb", "4c", 0.3752, 0.25, 0.1726], ["O", "4c", 0.1323, 0.25, 0.3714], ["O", "4c", 0.3163, 0.25, 0.374], ["O", "4c", 0.3922, 0.25, 0.6807], ["O", "4c", 0.4441, 0.25, 0.9817], ["O", "8d", 0.0426, 0.5035, 0.7533], ["O", "8d", 0.2117, 0.5084, 0.5979]], "relaxed_in": "r²SCAN", "starting_structure": "a measured one from the Crystallography Open Database"}, "values": {"electron_mass_mₑ": 3.3, "electron_masses_by_direction_mₑ": {"along b": 1.4, "along a": 10, "along c": 15}, "electron_density_of_states_mass_mₑ": 6.4, "effective_density_of_conduction_states_at_300_K_per_cm3": 4e+20, "conduction_bottom_at": "near k = (0.06, 0.44, 0)", "distance_to_the_next_conduction_band_eV": 0.0, "hole_mass_mₑ": 12, "hole_masses_by_direction_mₑ": {"along a": 9.1, "along b": 12, "along c": 20}, "hole_density_of_states_mass_mₑ": 20, "effective_density_of_valence_states_at_300_K_per_cm3": 2.2e+21, "valence_top_at": "near k = (0, 0.23, 0)", "distance_to_the_next_valence_band_eV": 0.0}, "ground_state": {"method": "r²SCAN", "program": "dft", "energy_above_hull_meV_per_atom": 0, "magnetic_order": "none"}, "notes_on_the_results": {"notes": ["The valence band comes within 0.02 eV of its top at a point near k = (0.06, 0.44, 0) too.", "The interpolation failed our checks on a uniform k-mesh of 72 points, so these masses are from one of 192, with any finer points near the band edges.", "The remaining notes are on the crystal's structure and ground state.", "The crystal's relaxation began in space group P2_1/c with 48 atoms in the primitive cell, and ended within 0.03 Å of the higher symmetry of space group Pnma."], "on_the_method": {"known_error": "We have no test on bands as narrow as its electrons' and holes', whose masses depend strongly on the functional, and whose real carriers often hop as small polarons."}}, "run_times": {"this_property": ["r²SCAN single point with band energies, 16 runs (48 atoms, 12 k-points): from 8 s (bands at 2 k-points) to 3.1 min (bands at 378 k-points) on 16 vCPUs, summing to 24 min.", "BoltzTraP2, band interpolation and Boltzmann transport (48 atoms, 20 bands, 488 irreducible k-points): 14 s on 4 vCPUs (AMD EPYC).", "BoltzTraP2, band interpolation and Boltzmann transport (48 atoms, 20 bands, 1,965 irreducible k-points): 65 s on 32 vCPUs (AMD EPYC).", "Together these used 7.0 vCPU-hours."]}}